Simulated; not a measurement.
{"formula": "CsSb2", "space_group": "C2/m", "property": "band gap", "method": {"name": "HSE06, without phonons or spin–orbit coupling, but for the values that name the coupling", "program": "dft", "known_error": "In our tests on 27 semiconductors to which it gave under 1 eV, HSE06 missed the measured gap by 0.2 eV on average."}, "notes": ["HSE06's band edges were sought on its k-mesh, at points where the ground state's bands lie at or near their edges, and where its own levels pointed to a narrower gap. So a place that symmetry doesn't fix is usually taken from those bands, and is only rough.", "The change that spin–orbit coupling makes to the gap is from HSE06 made self-consistent with it.", "Coordinates of k are in the reciprocal axes of the conventional cell."], "caution": "The crystal's structure or ground state is in some doubt; see the notes after the results.", "structure": {"cell": {"a": 16.713, "b": 4.261, "c": 7.396, "beta": 115.26}, "sites": [["Cs", "4i", 0.1236, 0, 0.4956], ["Sb", "4i", 0.1893, 0, 0.0612], ["Sb", "4i", 0.4407, 0, 0.0991]], "relaxed_in": "r²SCAN+rVV10", "starting_structure": "a calculated one from the Alexandria database"}, "values": {"band_gap_eV": 0.32, "gap_type": "indirect", "valence_top_at": "near k = (1, 0.08, 0)", "conduction_bottom_at": "near k = (0, 0.26, 0.02)", "least_direct_gap_eV": 0.62, "least_direct_gap_at": "zone-boundary point k = (1, 0, 0)", "band_gap_with_spin_orbit_eV": 0.32, "least_direct_gap_with_spin_orbit_eV": 0.56}, "ground_state": {"method": "r²SCAN+rVV10", "program": "dft", "energy_above_hull_meV_per_atom": 39, "band_gap_eV": 0.15, "band_gap_with_spin_orbit_eV": 0.15, "magnetic_order": "none"}, "notes_on_the_results": {"notes": ["The remaining notes are on the crystal's structure and ground state.", "The crystal lies 39 meV per atom above another structure of this formula, one built by analogy with a form of RbSb₂, in space group C2/m too but with its atoms arranged differently."]}, "run_times": {"this_property": ["HSE06 single point with band energies, 3 runs (6 atoms): from 10 s (16 k-points, bands at 2 k-points) to 36 s (80 k-points, bands at 9 k-points) on 16 vCPUs (Intel Xeon), summing to 72 s.", "HSE06+SOC single point with band energies (6 atoms, 16 k-points, bands at 2 k-points): 76 s on 16 vCPUs (Intel Xeon).", "Together these used 39 vCPU-minutes."]}}